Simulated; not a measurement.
{"formula": "BaRuO3", "space_group": "P6_3/mmc", "property": "phonon spectrum", "method": {"name": "harmonic phonons by finite displacements in r²SCAN", "program": "The DFT code for the forces and phonopy 4.13 for the interpolation, with our own scripts for the force constants and sums", "known_error": "In our tests on crystals that r²SCAN makes magnetic metals, the highest optical frequency at Γ, without any longitudinal shift, was typically 4% from the measured one and at worst 19% (12 crystals), but it gave a stable ferromagnet (hcp Co) a large imaginary mode in two programs."}, "notes": ["The force constants are from frozen waves at 4 distinct wavevectors, on a superlattice that is at least 11 Å across. The softest waves were calculated again with more k-points.", "The electrons are smeared by 0.15 eV, which weakens any anomaly that comes from the Fermi surface.", "The sums over the modes are given whether or not the crystal survives to each temperature, and leave out anharmonicity, thermal expansion, the electrons' part and the spins' part.", "The k-points can move a metal's low modes far: in our tests a denser mesh raised one by half in one metal, and made a large imaginary one real in another.", "The spectrum is that of this magnetic state, and weak moments that the real metal lacks could hide an instability.", "An instability that the Fermi surface causes between the calculated wavevectors could be missed, as could a weak one to a uniform strain.", "The Debye temperature is that of a Debye spectrum with the same mean frequency, and can lie far from the usual one, which rests on the sound waves.", "The dispersion's lines are in the reciprocal axes of the conventional cell, and run from Γ up to the wave that doubles the primitive cell. A point with * is interpolated, which is least sure for the lowest branches, and can make a real mode imaginary.", "The remaining notes are on the crystal's structure and ground state.", "The measured crystal that matches it was made under high pressure, and may be only metastable at normal pressure.", "Without a U, r²SCAN can turn an insulating oxide or halide with moments into a metal.", "r²SCAN can give a metal moments that are too large, or that the real one lacks, and can choose the wrong order."], "caution": "Some of these results are doubtful; see the notes after them.", "structure": {"cell": {"a": 5.744, "c": 14.124}, "sites": [["Ba", "2b", 0, 0, 0.25], ["Ba", "4f", "1/3", "2/3", 0.0906], ["Ru", "2a", 0, 0, 0], ["Ru", "4f", "1/3", "2/3", 0.6564], ["O", "6h", 0.5148, 0.0296, 0.25], ["O", "12k", 0.1645, 0.329, 0.5801]], "relaxed_in": "r²SCAN", "starting_structure": "a measured one from the Crystallography Open Database"}, "values": {"has_imaginary_modes": false, "highest_frequency_cm-1": 635, "optical_frequencies_at_gamma_cm-1": [60, 60, 67, 67, 67, 67, 69, 82, 87, 95, 98, 104, 104, 107, 108, 108, 111, 113, 116, 116, 118, 118, 130, 130, 132, 132, 161, 165, 168, 168, 192, 202, 202, 233, 235, 235, 240, 240, 242, 242, 246, 251, 251, 254, 254, 265, 275, 280, 280, 283, 286, 286, 311, 311, 311, 311, 311, 321, 346, 371, 371, 374, 374, 418, 418, 423, 423, 448, 469, 495, 495, 513, 522, 522, 531, 538, 538, 568, 568, 581, 602, 602, 605, 622, 622, 634, 635], "frequencies_at_zone_boundary_cm-1": {"A": [33, 33, 33, 33, 61, 61, 70, 70, 70, 70, 89, 89, 92, 92, 101, 101, 106, 106, 106, 106, 116, 116, 116, 116, 124, 124, 134, 134, 134, 134, 181, 181, 181, 181, 210, 210, 213, 213, 239, 239, 239, 239, 251, 251, 251, 251, 259, 259, 267, 267, 282, 282, 282, 282, 295, 295, 311, 311, 311, 311, 337, 337, 373, 373, 373, 373, 421, 421, 421, 421, 457, 457, 505, 505, 505, 505, 523, 523, 555, 555, 555, 555, 594, 594, 611, 611, 611, 611, 633, 633], "M": [75, 77, 79, 80, 84, 86, 86, 88, 91, 91, 96, 98, 99, 100, 103, 106, 107, 112, 112, 121, 127, 133, 139, 140, 143, 164, 169, 172, 180, 181, 185, 192, 195, 197, 200, 201, 206, 210, 213, 217, 222, 230, 239, 250, 250, 257, 264, 266, 271, 276, 279, 279, 285, 290, 292, 296, 305, 307, 337, 343, 344, 354, 366, 368, 403, 404, 415, 423, 427, 430, 443, 452, 500, 500, 520, 535, 537, 545, 547, 557, 569, 570, 577, 580, 587, 589, 591, 592, 611, 625], "L": [77, 77, 80, 80, 86, 86, 88, 88, 89, 89, 98, 98, 100, 100, 105, 105, 106, 106, 115, 115, 132, 132, 139, 139, 157, 157, 170, 170, 174, 174, 195, 195, 197, 197, 200, 200, 207, 207, 221, 221, 233, 233, 240, 240, 248, 248, 264, 264, 275, 275, 279, 279, 287, 287, 295, 295, 306, 306, 340, 340, 350, 350, 368, 368, 404, 404, 418, 418, 430, 430, 446, 446, 508, 508, 521, 521, 537, 537, 563, 563, 564, 564, 581, 581, 586, 586, 592, 592, 621, 621]}, "dispersion_cm-1": {"(ζ, 0, 0)": {"ζ = 0": [0, 0, 0, 60, 60, 67, 67, 67, 67, 69, 82, 87, 95, 99, 104, 104, 107, 108, 108, 111, 113, 116, 116, 118, 118, 130, 130, 132, 132, 161, 165, 168, 168, 192, 202, 202, 233, 235, 235, 240, 240, 242, 242, 246, 251, 251, 254, 254, 265, 275, 280, 280, 283, 286, 286, 311, 311, 311, 311, 311, 321, 346, 371, 371, 374, 374, 418, 418, 423, 423, 448, 469, 495, 495, 513, 522, 522, 531, 538, 538, 568, 568, 581, 602, 602, 605, 622, 622, 634, 635], "ζ = 1/4*": [47, 50, 69, 72, 74, 78, 84, 86, 87, 90, 91, 99, 100, 102, 105, 108, 109, 110, 110, 112, 113, 125, 131, 132, 132, 137, 141, 143, 148, 149, 170, 171, 190, 201, 208, 214, 215, 216, 219, 231, 236, 237, 249, 253, 255, 256, 259, 260, 262, 278, 281, 283, 285, 286, 288, 294, 309, 311, 323, 331, 333, 346, 369, 371, 389, 391, 416, 421, 424, 426, 450, 458, 499, 510, 513, 520, 530, 531, 542, 545, 557, 571, 587, 590, 597, 601, 607, 612, 623, 627], "ζ = 1/2": [75, 77, 79, 80, 84, 86, 86, 88, 91, 91, 96, 98, 99, 100, 103, 106, 107, 112, 112, 121, 127, 133, 139, 140, 143, 164, 169, 172, 180, 181, 185, 192, 195, 197, 200, 201, 206, 210, 213, 217, 222, 230, 239, 250, 250, 257, 264, 266, 271, 276, 279, 279, 285, 290, 292, 296, 305, 307, 337, 343, 344, 354, 366, 368, 403, 404, 415, 423, 427, 430, 443, 452, 500, 500, 520, 535, 537, 545, 547, 557, 569, 570, 577, 580, 587, 589, 591, 592, 611, 625]}, "(ζ, ζ, 0)": {"ζ = 0": [0, 0, 0, 60, 60, 67, 67, 67, 67, 69, 82, 87, 95, 99, 104, 104, 107, 108, 108, 111, 113, 116, 116, 118, 118, 130, 130, 132, 132, 161, 165, 168, 168, 192, 202, 202, 233, 235, 235, 240, 240, 242, 242, 246, 251, 251, 254, 254, 265, 275, 280, 280, 283, 286, 286, 311, 311, 311, 311, 311, 321, 346, 371, 371, 374, 374, 418, 418, 423, 423, 448, 469, 495, 495, 513, 522, 522, 531, 538, 538, 568, 568, 581, 602, 602, 605, 622, 622, 634, 635], "ζ = 1/3*": [79, 79, 79, 79, 84, 87, 87, 87, 92, 93, 98, 98, 101, 102, 102, 110, 117, 117, 125, 125, 133, 142, 142, 152, 163, 163, 167, 167, 172, 176, 185, 187, 187, 188, 188, 203, 203, 206, 224, 228, 229, 229, 253, 253, 253, 253, 261, 262, 262, 274, 281, 281, 281, 292, 295, 301, 301, 302, 347, 347, 348, 348, 371, 371, 401, 403, 412, 429, 431, 431, 441, 441, 511, 520, 520, 524, 538, 553, 553, 554, 554, 563, 578, 578, 581, 581, 596, 596, 607, 624], "ζ = 1/2": [75, 77, 79, 80, 84, 86, 86, 88, 91, 91, 96, 98, 99, 100, 103, 106, 107, 112, 112, 121, 127, 133, 139, 140, 143, 164, 169, 172, 180, 181, 185, 192, 195, 197, 200, 201, 206, 210, 213, 217, 222, 230, 239, 250, 250, 257, 264, 266, 271, 276, 279, 279, 285, 290, 292, 296, 305, 307, 337, 343, 344, 354, 366, 368, 403, 404, 415, 423, 427, 430, 443, 452, 500, 500, 520, 535, 537, 545, 547, 557, 569, 570, 577, 580, 587, 589, 591, 592, 611, 625]}, "(0, 0, ζ)": {"ζ = 0": [0, 0, 0, 60, 60, 67, 67, 67, 67, 69, 82, 87, 95, 99, 104, 104, 107, 108, 108, 111, 113, 116, 116, 118, 118, 130, 130, 132, 132, 161, 165, 168, 168, 192, 202, 202, 233, 235, 235, 240, 240, 242, 242, 246, 251, 251, 254, 254, 265, 275, 280, 280, 283, 286, 286, 311, 311, 311, 311, 311, 321, 346, 371, 371, 374, 374, 418, 418, 423, 423, 448, 469, 495, 495, 513, 522, 522, 531, 538, 538, 568, 568, 581, 602, 602, 605, 622, 622, 634, 635], "ζ = 1/4*": [15, 15, 33, 50, 50, 68, 68, 70, 70, 75, 76, 90, 94, 99, 104, 105, 105, 105, 108, 108, 116, 116, 116, 117, 117, 131, 131, 134, 134, 140, 171, 171, 188, 195, 195, 197, 225, 234, 237, 237, 240, 240, 245, 245, 254, 254, 255, 258, 263, 273, 281, 281, 285, 285, 287, 305, 311, 311, 311, 311, 327, 344, 371, 371, 374, 374, 419, 419, 423, 423, 451, 465, 498, 498, 515, 515, 516, 528, 545, 545, 564, 564, 585, 602, 605, 605, 618, 618, 633, 634], "ζ = 1/2": [33, 33, 33, 33, 61, 61, 70, 70, 70, 70, 89, 89, 92, 92, 101, 101, 106, 106, 106, 106, 116, 116, 116, 116, 124, 124, 134, 134, 134, 134, 181, 181, 181, 181, 210, 210, 213, 213, 239, 239, 239, 239, 251, 251, 251, 251, 259, 259, 267, 267, 282, 282, 282, 282, 295, 295, 311, 311, 311, 311, 337, 337, 373, 373, 373, 373, 421, 421, 421, 421, 457, 457, 505, 505, 505, 505, 523, 523, 555, 555, 555, 555, 594, 594, 611, 611, 611, 611, 633, 633]}}, "density_of_states": {"bin_width_cm-1": 40, "percent_of_modes": [0, 5, 18, 8, 8, 8, 10, 8, 4, 3, 5, 2, 4, 6, 7, 4]}, "mean_frequency_cm-1": 287, "mean_frequency_by_element_cm-1": {"Ba": 100, "Ru": 237, "O": 366}, "debye_temperature_of_the_mean_frequency_K": 550, "widest_gap_cm-1": 26, "branch_groups": [{"branches": 62, "range_cm-1": [0, 354], "kinetic_energy_percent": {"O": 45, "Ba": 29, "Ru": 26}}, {"branches": 4, "range_cm-1": [366, 404], "kinetic_energy_percent": {"O": 89, "Ru": 11}}, {"branches": 4, "range_cm-1": [412, 433], "kinetic_energy_percent": {"O": 95}}, {"branches": 2, "range_cm-1": [441, 469], "kinetic_energy_percent": {"O": 85, "Ru": 15}}, {"branches": 18, "range_cm-1": [495, 635], "kinetic_energy_percent": {"O": 94}}], "zero_point_energy_meV_per_atom": 53.3, "vibrational_free_energy_meV_per_atom": {"50 K": 53, "100 K": 51, "200 K": 38, "298 K": 17, "600 K": -86, "1000 K": -279}, "vibrational_entropy_J_per_K_mol_atoms": {"50 K": 2.0, "100 K": 7.0, "200 K": 16.7, "298 K": 24.3, "600 K": 40.0, "1000 K": 52.3}, "isochoric_heat_capacity_J_per_K_mol_atoms": {"50 K": 4.4, "100 K": 10.4, "200 K": 17.4, "298 K": 20.7, "600 K": 23.7, "1000 K": 24.5}, "isochoric_specific_heat_at_298_K_J_per_g_K": 0.361, "mean_on_site_force_constant_N_per_m": {"Ba": 88, "Ru": 409, "O": 150}, "rms_displacement_along_one_axis_at_298_K_Å": {"Ba": 0.082, "Ru": 0.056, "O": 0.097}, "rms_displacement_along_one_axis_at_0_K_Å": {"Ba": 0.036, "Ru": 0.03, "O": 0.062}, "rms_displacement_by_axis_at_298_K_Å": {"Ba": {"c": 0.087, "perpendicular to c": 0.079}, "Ru": {"c": 0.056, "perpendicular to c": 0.056}, "O": {"c": 0.099, "perpendicular to c": 0.096}}}, "measured": ["Measured on BaRuO3 (9-layer polytype, R-3m): highest zone-centre phonon 625 cm⁻¹ (single crystal, 300 K, Raman scattering)."], "ground_state": {"method": "r²SCAN", "program": "dft", "energy_above_hull_meV_per_atom": 0, "magnetic_order": "ferromagnetic"}, "notes_on_the_results": {"notes": ["The zone's boundary is listed only where a wave doubles the cell. The softest mode there has 48% of its kinetic energy on Ba, 33% on Ru and 19% on O, and moves the atoms mostly perpendicular to c.", "It's calculated as a metal, without LO–TO splitting, so if the real crystal has a gap, the top of each band of modes may be too low.", "The forces are those of its calculated ferromagnetic order at 0 K.", "The remaining notes are on the crystal's structure and ground state.", "The Ru ions lie on a symmetry axis and, by a rough count from the net moment, may have their d level partly filled, and no run started from a Jahn–Teller distortion that alternates from ion to ion. So r²SCAN could have missed a gap that needs such a distortion, or an order of the orbitals or charges.", "The ground state leaves out spin–orbit coupling, which is strong on Ru, and can change or remove the moments, and with them the order and any gap."]}, "run_times": {"this_property": ["r²SCAN single point (30 atoms, 400 k-points, spin-polarised): 28 s on 16 vCPUs (AMD EPYC).", "r²SCAN single point, 6 runs (60 atoms, 200 k-points, spin-polarised): 4.9 to 5.9 min each on 32 vCPUs (AMD EPYC), summing to 33 min.", "r²SCAN single point, 44 runs (spin-polarised): from 76 s (30 atoms, 864 k-points) to 11 min (60 atoms, 200 k-points) on 16 vCPUs (AMD EPYC), summing to 5.1 h.", "r²SCAN single point, 6 runs (60 atoms, 432 k-points, spin-polarised): 5.9 to 18 min each on 32 vCPUs, summing to 70 min.", "phonopy, phonon spectrum and thermal properties from given force constants (30 atoms): 3 s on 4 vCPUs (Intel Xeon).", "phonopy, phonon density of states from given force constants (30 atoms): 2 s on 4 vCPUs (Intel Xeon).", "phonopy, phonon dispersion from given force constants (30 atoms): 3 s on 4 vCPUs (Intel Xeon).", "Together these used 137 vCPU-hours."]}}